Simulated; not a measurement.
{"property": "adsorption energy", "adsorbate": "Hacac", "adsorbate_name": "acetylacetone (enol)", "adsorbate_formula": "C5H8O2", "surface": "bare MgO(100)", "series": ["Adsorption of Hacac on bare oxides, changing the oxide"], "definition": "The energy of the slab with one adsorbate, less those of the relaxed clean slab and the free adsorbate, so that a negative one means binding. It has no zero-point, thermal or spin–orbit term.", "method": "Plane-wave PAW DFT, with a dipole correction and Gaussian smearing of 0.01 eV, extrapolated to none. r²SCAN+rVV10 relaxed the slabs at a cutoff of 570 eV with the Γ point. rev-vdW-DF2, RPBE-D3, HSE06-D3 and ωB97M-V are self-consistent single points on those structures, at 510 eV (570 for ωB97M-V). D3 is the dftd3 library's, with zero damping for RPBE and Becke–Johnson damping for HSE06. The free adsorbate is in a box, at Γ, relaxed from a conformer that the learned potential OrbMol chose. The DFT code's cutoffs are the middle of a smooth edge, and its single points have its search for lower electronic states. The slab's runs have no spin, and that with the adsorbate was tested for a magnetic state.", "slab": "The slab was cut from the bulk crystal, with 3 planes, of which the lowest is held. Its back is bare and relaxed. Its cell has 48 Mg and 48 O, and one adsorbate on one side, which is 0.71 per nm².", "search": "The learned potential PET-MAD with D3 and another learned potential proposed poses from 240 starts and 48 further moves. DFT took a few steps in 13 trials, and went on to relax 7. The search was for the whole molecule, and didn't look for its reactions, whose products may lie much lower. Starts were put in contact, so a barrier may lie between the gas and a structure here.", "known_errors": "Against 25 measured energies of small molecules on bare MgO, TiO₂ and ZnO, r²SCAN+rVV10 passed our check. It missed them by 0.12 eV on average (20% of their mean), always binding too strongly, and changes between like cases by 0.08 eV (23%). The other methods' errors in the energies were 9% in rev-vdW-DF2, 17% in RPBE-D3, 24% in HSE06-D3 and 19% in ωB97M-V. In 76 adsorptions of molecules on silicon and, less often, its oxide and nitride, mostly weak ones, the mean differences from our values corrected to CCSD(T) were 8% (0.05 eV) for r²SCAN+rVV10, 10% for rev-vdW-DF2, 12% for ωB97M-V, 15% for RPBE-D3 and 17% for HSE06-D3. In 70 random cases, two searches that were at least as thorough as this one differed by over 0.05 eV in five (by up to 1.2 eV, or about 50%), and in a sixth only one of them found a minimum with the molecule whole. So a lower structure is missed in a few per cent or more. In 25 cases, 1.3 to 2 times the area moved the energy by 0.02 eV on average (1%), and 0.19 at most. In 27 cases on nine crystalline faces, a slab half as thick again moved it by 0.01 eV on average (1%) and 0.08 at most, but on rutile TiO₂(110) the thickness moved it by up to 0.3 eV (12%).", "adsorption_energy_eV": {"r²SCAN+rVV10": -0.96, "rev-vdW-DF2": -0.75, "RPBE-D3": -0.88, "HSE06-D3": -1.08, "ωB97M-V": -0.98}, "agreement": "The 5 functionals agree on the sign. They span 0.33 eV, or 34% of r²SCAN+rVV10's value.", "lower_product_from_another_start": {"about": "So in r²SCAN+rVV10 the whole adsorbate is at best metastable. The barrier to this wasn't calculated and may be high, and other products may lie lower.", "binding": "It is split into C5H7O2 (bonded to the surface's Mg) and H (bonded to the surface's O). Within the adsorbate 1 O–H bond opened.", "energy_from_the_same_zero_eV": {"r²SCAN+rVV10": -1.45, "rev-vdW-DF2": -1.14, "RPBE-D3": -1.3, "HSE06-D3": -1.59, "ωB97M-V": -1.49}}, "log10_of_the_desorption_rate_per_s": {"about": "Only an estimate, which takes the binding energy for the barrier. Its prefactor of 1e16 per second is assumed, and could be off by two or three powers of ten. Each 0.1 eV of error in the energy is about another, and r²SCAN+rVV10 mostly binds too strongly, so the true rate is probably higher, and may lie outside the range. A reaction may come first.", "150 °C": {"r²SCAN+rVV10": 5, "range_over_the_functionals": [3, 7]}, "300 °C": {"r²SCAN+rVV10": 8, "range_over_the_functionals": [7, 9]}}, "in_r²SCAN+rVV10": {"geometry": {"about": "A bond here is a distance within 0.4 Å of the sum of two covalent radii, or 0.3 Å with H.", "binding": "2 of its O are each bonded to 1 Mg of the surface.", "bonds_to_the_surface": {"adsorbate O (which had bonds to 1 C) to surface Mg (which had bonds to 5 O)": {"ang": [2.24], "bond_index_ICOBI": [0.08]}, "adsorbate O (which had bonds to 1 C and 1 H) to surface Mg (which had bonds to 5 O)": {"ang": [2.34], "bond_index_ICOBI": [0.07]}}, "height_of_its_lowest_O_over_the_outermost_Mg_and_O_ang": 2.32, "its_most_changed_bonds_free_and_adsorbed_ang": {"C–O": [[1.254, 1.264], [1.312, 1.322]]}, "angles_free_and_adsorbed_deg": {"at its bonded O": [[104.2], [105.6]]}, "largest_move_in_the_slab_but_for_H_ang": {"Mg": 0.1}, "shortest_distance_to_its_periodic_images_ang": 5.57}, "parts_of_the_energy_eV": {"straining_the_slab": 0.09, "straining_the_adsorbate": 0.03, "between_its_periodic_images_without_the_slab": 0.0, "joining_the_two_in_those_shapes": -1.08}, "rVV10's_term_within_the_whole_eV": -0.37, "bader_charges_e": {"net_on_the_adsorbate's_atoms": -0.08, "at_its_closest_bonds_before_and_after": {"adsorbate O (which had bonds to 1 C)": [-1.2, -1.26], "adsorbate O (which had bonds to 1 C and 1 H)": [-1.2, -1.24], "surface Mg (which had bonds to 5 O)": [1.74, 1.75]}}, "dipole_of_the_free_adsorbate_debye": 3.12, "shift_of_the_vacuum_level_on_adsorption_eV": -0.64, "structure": {"about": "In Å, from the slab's nearest atom, with z along the outward normal.", "cell_ang": [[11.866, 0.0, 0.0], [0.0, 11.866, 0.0], [0.0, 0.0, 25.0]], "adsorbate": ["C -1.68 1.06 3.30", "C -1.01 -0.23 2.97", "O 0.02 -0.19 2.24", "C -1.54 -1.47 3.42", "C -0.97 -2.65 3.01", "C -1.51 -4.00 3.31", "O 0.12 -2.66 2.26", "H -1.91 1.56 2.35", "H -0.96 1.71 3.83", "H -2.57 0.94 3.90", "H -2.43 -1.49 4.04", "H -0.75 -4.60 3.81", "H -2.41 -3.95 3.91", "H -1.72 -4.49 2.34", "H 0.36 -1.66 2.11"], "nearest_atoms_of_the_slab": ["Mg 0.00 0.00 0.00", "Mg 0.00 -2.99 -0.05", "O -1.50 -4.48 -0.04", "O -1.51 1.48 -0.05", "O 1.49 -1.50 -0.06", "O -1.51 -1.50 -0.07", "Mg -2.98 2.96 -0.12", "Mg -2.98 -0.02 -0.12", "Mg -2.98 -5.95 -0.11", "Mg -2.98 -2.97 -0.12", "O 1.48 1.48 -0.08", "O 1.48 -4.48 -0.07", "Mg 0.00 -5.95 -0.11", "Mg 0.00 2.95 -0.11", "O -4.46 1.47 -0.05", "O -4.46 -4.46 -0.05", "Mg 2.95 -2.98 -0.11", "Mg 2.95 -0.01 -0.10", "O -1.50 4.44 -0.05"]}}, "orbital_levels_from_the_vacuum_eV": {"about": "A thin slab's edges differ from a thick crystal's, and may be those of either face. An empty level within 1.2 eV of the vacuum is left out.", "r²SCAN+rVV10": {"clean_slab_over_the_whole_zone": {"highest_filled": -5.45, "lowest_empty": -1.36}, "free_adsorbate": {"highest_filled": -6.14, "lowest_empty": -2.11}, "with_the_adsorbate_on_the_mesh": {"highest_filled": -4.81, "lowest_empty": -2.44, "shares_of_those_on_the_adsorbate": [0.0, 0.98]}}, "HSE06": {"clean_slab_over_the_whole_zone": {"highest_filled": -6.1, "lowest_empty": -1.22}, "free_adsorbate": {"highest_filled": -6.67, "lowest_empty": -1.78}, "with_the_adsorbate_on_the_mesh": {"highest_filled": -5.46, "lowest_empty": -2.06, "shares_of_those_on_the_adsorbate": [0.0, 0.98]}}}, "runs_below": "They are those on the slab with its adsorbate, and any that ran out of memory. The references' had like inputs, and are left out with their warnings. The first steps were stopped after six on purpose, which the DFT code can call a failure.", "run_times": ["relaxations with a learned potential, and not DFT (111 atoms): 35 s on one shared H100.", "search for poses with the learned potential PET-MAD-S 1.6.0 and D3 (111 atoms): 1,711 s on 16 vCPUs (AMD EPYC).", "r²SCAN+rVV10 first steps from several poses in the DFT code, 4 runs (111 atoms): 207 to 491 s each on 8 vCPUs (AMD EPYC).", "r²SCAN+rVV10 relaxation, 6 runs (111 atoms): 36 to 525 s each on 8 vCPUs (AMD EPYC).", "r²SCAN+rVV10 single point, 3 runs (111 atoms): 123 to 281 s each on 8 vCPUs (AMD EPYC).", "rev-vdW-DF2 and RPBE single points, 2 runs (111 atoms): 41 to 47 s each on 8 vCPUs (AMD EPYC).", "HSE06 single point, 2 runs (111 atoms): 17 s each on one H100.", "ωB97M-V single point, 2 runs (111 atoms): 24 s each on one H200."]}